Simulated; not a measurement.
{"formula": "NiPd14Zn", "space_group": "Amm2", "property": "magnetic ground state among collinear orders", "method": {"name": "r²SCAN", "program": "dft", "known_error": "On metals of V to Ni other than oxides and halides in our tests, it told rightly whether a magnet has a net moment or is an antiferromagnet in 82 of 96, made strong magnets' net moments 14% too large on average, and gave moments to 13 of 22 that have no magnetic order. Its competing phases and elements may have used any of our builds. Put on one zero, their energies agreed within 0.13 meV per atom in nine of ten, but about one magnetic run in fifty ended in another state."}, "notes": ["The moments are spins alone, and a site's is that within a sphere whose radius is about 0.4 of its atom's shortest bond.", "A label such as Pd1 counts that element's sites, in the structure's order.", "Moments that are too large can reverse the polarisation's sign, as they do in iron.", "In our tests r²SCAN made most magnetic metals' net moments too large, a few by over half. A weak moment can be several times too large, and even a large one may not be real."], "caution": "Some of these results are doubtful; see the notes after them.", "structure": {"cell": {"a": 8.978, "b": 5.525, "c": 9.463}, "sites": [["Ni", "2a", 0, 0, 0], ["Pd", "2b", 0.5, 0, 0.1498], ["Pd", "2b", 0.5, 0, 0.65], ["Pd", "4c", 0.2484, 0, 0.8198], ["Pd", "4c", 0.2486, 0, 0.3197], ["Pd", "4d", 0, 0.2492, 0.7464], ["Pd", "4e", 0.5, 0.2501, 0.9012], ["Pd", "8f", 0.2386, 0.2495, 0.0668], ["Zn", "2a", 0, 0, 0.4911]], "relaxed_in": "r²SCAN", "starting_structure": "a calculated one from the Alexandria database"}, "values": {"magnetic_order": "ferromagnetic", "kind_of_order_is_decided_in_this_method": true, "net_moment_μB_per_formula_unit": 5.34, "magnetisation_T": 0.27, "site_moments_μB": {"Ni": 1.21, "Pd1": 0.35, "Pd2": 0.34, "Pd3": 0.32, "Pd4": 0.31, "Pd5": 0.26, "Pd6": 0.39, "Pd7": 0.29}, "spin_polarisation_at_fermi_level_percent": -69, "list_of_orders": [{"order": "parallel spins", "energy_meV_per_magnetic_atom": 0}, {"order": "spins opposed in none of the Ni–Ni pairs at 5.48 Å and half at 8.98 Å", "energy_meV_per_magnetic_atom": 42}, {"order": "spins opposed in all of the Ni–Ni pairs at 5.48 Å and all at 8.98 Å", "energy_meV_per_magnetic_atom": 65}, {"order": "spins opposed in half of the Ni–Ni pairs at 5.48 Å and all at 8.98 Å", "energy_meV_per_magnetic_atom": 76}]}, "ground_state": {"method": "r²SCAN", "program": "dft", "energy_above_hull_meV_per_atom": 30}, "notes_on_the_results": {"notes": ["By their coarse meshes of k-points, the list's energies can be several meV off.", "The polarisation is averaged over about 0.1 eV, and is negative since it favours the minority spin.", "This is the lowest state found from nine collinear starts. The list's distances and energies, per Ni, are from rougher runs with fewer k-points, on the structure relaxed from parallel spins. With the full k-points, and relaxed only where that promised a gain, the best other state of short period (spins opposed in all of the pairs at 5.48 Å and all at 8.98 Å) lies 72 meV per Ni higher. Most of the moment lies outside the spheres of the atoms that count as magnetic, so these energies aren't couplings between those atoms' spins. An order that turns over less often, as with two layers up and two down, or unevenly, as with one spin in four, lies closer to parallel spins, at +42 meV per Ni in the rougher runs, but isn't counted as the best other state. The list leaves out further states, from +79 up."]}}